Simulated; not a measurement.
{"formula": "RhAuIn4", "space_group": "P4/mmm", "property": "surface energy and work function", "of": {"face": "(1 0 0)", "termination": "half a plane of AuIn2, with RhIn2 at 2.26 Å beneath it as cut"}, "method": {"name": "r²SCAN on a slab", "program": "dft", "known_error": "In our r²SCAN tests, work functions were 0.2 eV too low on average and up to 0.7 (37 faces of 16 crystals), and five elements' mean surface energies within 21% of measurement; compounds' are untested."}, "notes": ["The surface stress is rough: in our test on one face of a metal, it went from 0.8 to 1.9 N/m with the mesh and the thickness.", "The cut leaves half of one plane on each side, and a face that ends in a whole plane can have very different values.", "The cut breaks 16.9 In–In (3.10 to 3.19 Å), 6.8 Au–In (2.84 Å) and 6.8 Rh–In (2.74 Å) bonds per nm², for the two new faces together.", "The slab is bare and stoichiometric. A learned potential (PET-OMat) chose its cut and starting positions, from which r²SCAN relaxed it. A reconstruction may have been missed, and no other thickness was tried.", "The values leave out spin–orbit coupling."], "values": {"surface_energy_J_per_m2": 0.93, "work_function_eV": 4.17, "tensile_surface_stress_averaged_over_directions_N_per_m": 0.9, "outer_atoms_move_out_from_slab_middle_A": {"Au": -0.21, "In": -0.13}}, "structure": {"cell": {"a": 4.512, "c": 6.561}, "sites": [["Rh", "1a", 0, 0, 0], ["Au", "1d", 0.5, 0.5, 0.5], ["In", "4i", 0, 0.5, 0.2365]], "relaxed_in": "r²SCAN", "starting_structure": "a calculated one from the Alexandria database", "slab": {"atoms": 36, "thickness_A": 13.5, "surface_cell": {"a": 4.51, "b": 13.12, "gamma": 90.0}}}, "ground_state": {"method": "r²SCAN", "program": "dft", "energy_above_hull_meV_per_atom": 2, "magnetic_order": "none"}, "notes_on_the_results": {"notes": ["Another cut of this face gives 0.89 J/m², as the mean of its two sides."]}, "run_times": {"this_property": ["The learned potential PET-OMat, first guess at the structure, which DFT may not use (6 atoms): 9 s on 4 vCPUs (AMD EPYC).", "The learned potential PET-OMat, screening and relaxations of candidate slabs, 3 runs (at most 112 atoms): from 35 s (1 face) to 3.7 min (13 faces) on 16 vCPUs, summing to 5.1 min.", "r²SCAN relaxation in a fixed cell, 5 runs (cell with vacuum): from 25 s (24 atoms, 36 k-points, 5 steps) to 69 s (24 atoms, 36 k-points, 4 steps) on 16 vCPUs (Intel Xeon), summing to 3.6 min.", "r²SCAN single point, 7 runs: from 21 s (12 atoms, 810 k-points) to 49 s (36 atoms, 60 k-points, cell with vacuum) on 16 vCPUs, summing to 4.3 min.", "r²SCAN single point, 2 runs (6 atoms): 94 s (1,620 k-points) and 2.3 min (1,512 k-points) on 4 vCPUs (Intel Xeon).", "Together these used 3.7 vCPU-hours.", "These runs were for 5 cuts of its faces together."]}}